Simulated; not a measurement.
{"series": "Capture at the levels of Al_In–Zn_In in bixbyite In₂O₃", "what_changes": "the charge", "about": "These values are gathered from the members' own records, and the series may have further members that aren't given here. A pair of members is compared in the methods that have both. The methods disagree on it if two put it in opposite orders, each by more than any stated margin, and it's otherwise too close to tell if one is within that margin. Signs are counted likewise. A percentage is null where the mean size is within the margin. Agreement between methods doesn't show that they're right.", "quantities": [{"quantity": "the level above the valence band, in eV", "methods_and_checks": ["DFT, in supercells of 120 to 224 sites, with the screened hybrid HSE06, r²SCAN with 1/ε∞ of exact exchange (DD-r²SCAN), the middle-range hybrid HISS and plain r²SCAN. Each has its own band edges and its own curves, along the line between the two charges' minima. A small v is a vacancy. HSE06's levels passed their lab check, missing 55 measured ones, mostly in Si, Ge and GaN, by 0.13 eV on average (10% of the gap), while HISS's and r²SCAN's failed it. HSE06's differences within a host missed by 0.14 eV, nearly their own mean size, its only three in oxides were about 0.4 eV too shallow, and no gate oxide or silicon nitride was checked."], "members": [{"member": "(+1/0)", "note": "It lies on site 1 of In's 2 kinds (6 O at a mean 2.18 Å in the crystal) and site 2 of In's 2 kinds (6 O at a mean 2.19 Å in the crystal). Its own record has further notes. The search for starts, in HSE06 or r²SCAN, met a state well under its own lowest Al_In–Zn_In(+1), at this charge or another, in which the host had rearranged further or another defect had formed. That state wasn't taken as a start.", "HSE06": 0.65, "DD-r²SCAN": 1.22, "HISS": 1.19}, {"member": "(0/-1)", "note": "It lies on site 1 of In's 2 kinds (6 O at a mean 2.18 Å in the crystal) and site 2 of In's 2 kinds (6 O at a mean 2.19 Å in the crystal). Its own record has further notes."}]}, {"quantity": "the mean of the two charges' relaxation energies, in eV", "methods_and_checks": ["DFT, in supercells of 120 to 224 sites, with the screened hybrid HSE06, r²SCAN with 1/ε∞ of exact exchange (DD-r²SCAN), the middle-range hybrid HISS and plain r²SCAN. Each has its own band edges and its own curves, along the line between the two charges' minima. A small v is a vacancy. These missed their lab check: 20 in HSE06, mostly in GaN, were too large by 0.17 eV on average (53% of their mean), as an offset and not a factor, though changes within a host were good to 28%."], "members": [{"member": "(+1/0)", "note": "It lies on site 1 of In's 2 kinds (6 O at a mean 2.18 Å in the crystal) and site 2 of In's 2 kinds (6 O at a mean 2.19 Å in the crystal). Its own record has further notes.", "HSE06": 0.94, "DD-r²SCAN": 1.16, "HISS": 1.34}, {"member": "(0/-1)", "note": "It lies on site 1 of In's 2 kinds (6 O at a mean 2.18 Å in the crystal) and site 2 of In's 2 kinds (6 O at a mean 2.19 Å in the crystal). Its own record has further notes. r²SCAN's rests on an extended curve.", "DD-r²SCAN": 1.17, "HISS": 1.32, "r²SCAN": 0.53}]}, {"quantity": "the classical barrier to capturing an electron, in eV, where the level is in the gap and the curves give one under 2.5", "methods_and_checks": ["DFT, in supercells of 120 to 224 sites, with the screened hybrid HSE06, r²SCAN with 1/ε∞ of exact exchange (DD-r²SCAN), the middle-range hybrid HISS and plain r²SCAN. Each has its own band edges and its own curves, along the line between the two charges' minima. A small v is a vacancy. These missed their lab check: half of 16 in HSE06 were 0.12 to 2.3 eV where the measured activation energy is under 0.09, so a high one doesn't show that the real capture is slow."], "members": [{"member": "(+1/0)", "note": "It lies on site 1 of In's 2 kinds (6 O at a mean 2.18 Å in the crystal) and site 2 of In's 2 kinds (6 O at a mean 2.19 Å in the crystal). Its own record has further notes. HSE06's, DD-r²SCAN's and HISS's rest on an extended curve."}, {"member": "(0/-1)", "note": "It lies on site 1 of In's 2 kinds (6 O at a mean 2.18 Å in the crystal) and site 2 of In's 2 kinds (6 O at a mean 2.19 Å in the crystal). Its own record has further notes.", "HSE06": 0.02, "DD-r²SCAN": 0.07, "HISS": 0.06, "r²SCAN": 0.07}]}, {"quantity": "the classical barrier to capturing a hole, in eV, where the level is in the gap and the curves give one under 2.5", "methods_and_checks": ["DFT, in supercells of 120 to 224 sites, with the screened hybrid HSE06, r²SCAN with 1/ε∞ of exact exchange (DD-r²SCAN), the middle-range hybrid HISS and plain r²SCAN. Each has its own band edges and its own curves, along the line between the two charges' minima. A small v is a vacancy. These missed their lab check: half of 16 in HSE06 were 0.12 to 2.3 eV where the measured activation energy is under 0.09, so a high one doesn't show that the real capture is slow."], "members": [{"member": "(+1/0)", "note": "It lies on site 1 of In's 2 kinds (6 O at a mean 2.18 Å in the crystal) and site 2 of In's 2 kinds (6 O at a mean 2.19 Å in the crystal). Its own record has further notes. HSE06's and DD-r²SCAN's rest on an extended curve.", "HSE06": 0.02, "DD-r²SCAN": 0.0, "HISS": 0.0}, {"member": "(0/-1)", "note": "It lies on site 1 of In's 2 kinds (6 O at a mean 2.18 Å in the crystal) and site 2 of In's 2 kinds (6 O at a mean 2.19 Å in the crystal). Its own record has further notes. HSE06's, DD-r²SCAN's, HISS's and r²SCAN's rest on an extended curve.", "HSE06": 0.01, "HISS": 0.05, "r²SCAN": 0.01}]}]}